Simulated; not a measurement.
{"material": "amorphous Zr₀.₇Si₀.₃O₁.₄₅N₀.₃₆ on GaN", "family": "amorphous insulators on GaN and silicon carbide", "design": {"channel": "GaN", "host": "Zr", "guest": "Si", "share": 0.3, "nitrogen": 0.2}, "what": "one periodic stack of amorphous Zr₀.₇Si₀.₃O₁.₄₅N₀.₃₆ and GaN(0001), with two interfaces", "formula": "Ga120Zr28H18N136O65Si12", "method": "Quenched from the melt with the learned potential PET-MAD, and partly relaxed in r²SCAN with the channel's inner planes held. The barriers use this stack's line-up, HSE06 edges for the channel, and dielectric-dependent PBE0 edges for the vibrating glass. The channel is two mirrored halves, whose backs are capped with hydrogen and face each other across a gap.", "check_against_measurements": {"summary": "Barriers for holes were compared with 18 photoemission values from three groups, mostly of simple oxides on GaN. A change of insulator within one group's values was 0.63 eV off, against 1.03 eV for predicting no change, but among the metal oxides alone it was hardly better than predicting no change. Barriers for electrons failed the same check (1.6 eV off, no better than no change), and oxynitrides, the interface's own dipole and the other properties are unchecked.", "properties": {"barrier for holes": {"bar": "missed, with an error in a change of 0.63 eV, where 0.5 was allowed and predicting no change gives 1.03", "least_change_taken_as_resolved": "0.65 eV"}}, "failed": {"barrier for electrons": "an error in a change of 1.63 eV, against a bar of 0.50 and 1.60 for predicting no change"}}, "known_limit": "Against 12 measured cases on GaN and SiC, ten of this method's conduction edges were within about 0.8 eV, as often high as low. MgO's was about 3 eV too low, and that of an oxide of Al and Ti 1.5 eV too high. So a change in the barrier for electrons between insulators was no better than predicting none.", "caveats": ["By our own rule, a cell is partly crystallised if its cations' strongest Bragg peak is over half a perfect crystal's. Glassy ones have 0.15 to 0.4 of it, and some lie between.", "The hybrid's gaps of these glasses can miss those of real films by about 2 eV either way. Silica's is 9.9 eV against a measured 8.9 (Afanas'ev and Stesmans, 2000), and MgO's barriers on GaN are 2.3 eV for holes and 0.1 for electrons, against a measured 1.2 and 2.8 (Supardan and colleagues, 2019)."], "against_photoemission": "This very pair wasn't compared. In the check's ZrO₂ on GaN, the insulator's conduction edge over the channel's valence edge is 0.32 eV below one group's measured value, and the barrier for holes is 0.75 eV above one group's measured value. Nitrogen moves the valence edge, and this design may miss by another amount.", "quench_ps": 13.8, "partly_crystallised": false, "strongest_bragg_peak_of_the_cations": 0.196, "barriers_ev": {"electrons": 1.397, "holes": 0.18}, "r2scan_gap_at_one_k_point_ev": 1.226, "largest_force_left_ev_angstrom": 0.132, "structure_from_learned_potential": {"lattice_angstrom": [[9.567, 5.524, 0.0], [-9.567, 5.524, 0.0], [0.0, 0.0, 46.429]], "sites_fractional": [["Ga", 0.9918, 0.4961, 0.6053], ["Ga", 0.1632, 0.8291, 0.6077], ["Ga", 0.9978, 0.9977, 0.6037], ["Ga", 0.1679, 0.3382, 0.6021], ["Ga", 0.3286, 0.6695, 0.605], ["Ga", 0.3336, 0.1684, 0.6047], ["Ga", 0.4978, 0.4949, 0.5997], ["Ga", 0.654, 0.8211, 0.6057], ["Ga", 0.5027, 0.9976, 0.6035], ["Ga", 0.6641, 0.3331, 0.6041], ["Ga", 0.8269, 0.665, 0.6041], ["Ga", 0.8291, 0.1646, 0.5983], ["N", 0.1582, 0.6631, 0.5915], ["N", 0.3315, 0.9973, 0.593], ["N", 0.164, 0.1663, 0.5905], ["N", 0.3323, 0.504, 0.5893], ["N", 0.4959, 0.8292, 0.5893], ["N", 0.4968, 0.3276, 0.5884], ["N", 0.6641, 0.6655, 0.5891], ["N", 0.8266, 0.994, 0.5922], ["N", 0.666, 0.1686, 0.5893], ["N", 0.8285, 0.5004, 0.5904], ["N", 0.9986, 0.8314, 0.5914], ["N", 0.9973, 0.3316, 0.59], ["Ga", 0.1657, 0.6666, 0.5492], ["Ga", 0.3325, 0.9991, 0.5495], ["Ga", 0.1669, 0.1667, 0.5484], ["Ga", 0.3335, 0.5016, 0.5477], ["Ga", 0.4995, 0.8322, 0.5482], ["Ga", 0.4995, 0.3319, 0.5474], ["Ga", 0.6672, 0.6673, 0.5477], ["Ga", 0.8321, 0.9975, 0.5483], ["Ga", 0.6653, 0.1672, 0.5474], ["Ga", 0.8326, 0.5002, 0.5486], ["Ga", 0.0005, 0.8323, 0.549], ["Ga", 0.0008, 0.3347, 0.5476], ["N", 0.0, 0.5, 0.5346], ["N", 0.1667, 0.8333, 0.5346], ["N", 0.0, 0.0, 0.5346], ["N", 0.1667, 0.3333, 0.5346], ["N", 0.3333, 0.6667, 0.5346], ["N", 0.3333, 0.1667, 0.5346], ["N", 0.5, 0.5, 0.5346], ["N", 0.6667, 0.8333, 0.5346], ["N", 0.5, 0.0, 0.5346], ["N", 0.6667, 0.3333, 0.5346], ["N", 0.8333, 0.6667, 0.5346], ["N", 0.8333, 0.1667, 0.5346], ["Ga", 0.0, 0.5, 0.4924], ["Ga", 0.1667, 0.8333, 0.4924], ["Ga", 0.0, 0.0, 0.4924], ["Ga", 0.1667, 0.3333, 0.4924], ["Ga", 0.3333, 0.6667, 0.4924], ["Ga", 0.3333, 0.1667, 0.4924], ["Ga", 0.5, 0.5, 0.4924], ["Ga", 0.6667, 0.8333, 0.4924], ["Ga", 0.5, 0.0, 0.4924], ["Ga", 0.6667, 0.3333, 0.4924], ["Ga", 0.8333, 0.6667, 0.4924], ["Ga", 0.8333, 0.1667, 0.4924], ["N", 0.1667, 0.6667, 0.4786], ["N", 0.3333, 1.0, 0.4786], ["N", 0.1667, 0.1667, 0.4786], ["N", 0.3333, 0.5, 0.4786], ["N", 0.5, 0.8333, 0.4786], ["N", 0.5, 0.3333, 0.4786], ["N", 0.6667, 0.6667, 0.4786], ["N", 0.8333, 1.0, 0.4786], ["N", 0.6667, 0.1667, 0.4786], ["N", 0.8333, 0.5, 0.4786], ["N", 0.0, 0.8333, 0.4786], ["N", 1.0, 0.3333, 0.4786], ["Ga", 0.1667, 0.6667, 0.4365], ["Ga", 0.3333, 1.0, 0.4365], ["Ga", 0.1667, 0.1667, 0.4365], ["Ga", 0.3333, 0.5, 0.4365], ["Ga", 0.5, 0.8333, 0.4365], ["Ga", 0.5, 0.3333, 0.4365], ["Ga", 0.6667, 0.6667, 0.4365], ["Ga", 0.8333, 1.0, 0.4365], ["Ga", 0.6667, 0.1667, 0.4365], ["Ga", 0.8333, 0.5, 0.4365], ["Ga", 0.0, 0.8333, 0.4365], ["Ga", 1.0, 0.3333, 0.4365], ["N", 0.0, 0.5, 0.4227], ["N", 0.1667, 0.8333, 0.4227], ["N", 0.0, 0.0, 0.4227], ["N", 0.1667, 0.3333, 0.4227], ["N", 0.3333, 0.6667, 0.4227], ["N", 0.3333, 0.1667, 0.4227], ["N", 0.5, 0.5, 0.4227], ["N", 0.6667, 0.8333, 0.4227], ["N", 0.5, 0.0, 0.4227], ["N", 0.6667, 0.3333, 0.4227], ["N", 0.8333, 0.6667, 0.4227], ["N", 0.8333, 0.1667, 0.4227], ["Ga", 0.0, 0.5, 0.3806], ["Ga", 0.1667, 0.8333, 0.3806], ["Ga", 0.0, 0.0, 0.3806], ["Ga", 0.1667, 0.3333, 0.3806], ["Ga", 0.3333, 0.6667, 0.3806], ["Ga", 0.3333, 0.1667, 0.3806], ["Ga", 0.5, 0.5, 0.3806], ["Ga", 0.6667, 0.8333, 0.3806], ["Ga", 0.5, 0.0, 0.3806], ["Ga", 0.6667, 0.3333, 0.3806], ["Ga", 0.8333, 0.6667, 0.3806], ["Ga", 0.8333, 0.1667, 0.3806], ["N", 0.1667, 0.6667, 0.3668], ["N", 0.3333, 1.0, 0.3668], ["N", 0.1667, 0.1667, 0.3668], ["N", 0.3333, 0.5, 0.3668], ["N", 0.5, 0.8333, 0.3668], ["N", 0.5, 0.3333, 0.3668], ["N", 0.6667, 0.6667, 0.3668], ["N", 0.8333, 1.0, 0.3668], ["N", 0.6667, 0.1667, 0.3668], ["N", 0.8333, 0.5, 0.3668], ["N", 0.0, 0.8333, 0.3668], ["N", 1.0, 0.3333, 0.3668], ["H", 0.3333, 1.0, 0.3448], ["H", 0.1667, 0.1667, 0.3448], ["H", 0.3333, 0.5, 0.3448], ["H", 0.5, 0.8333, 0.3448], ["H", 0.6667, 0.6667, 0.3448], ["H", 0.6667, 0.1667, 0.3448], ["H", 0.8333, 0.5, 0.3448], ["H", 0.0, 0.8333, 0.3448], ["H", 1.0, 0.3333, 0.3448], ["Ga", 0.0102, 0.5021, 0.0018], ["Ga", 0.1722, 0.8325, 0.0005], ["Ga", 0.0068, 0.0055, 0.0063], ["Ga", 0.1688, 0.3322, 0.9974], ["Ga", 0.3421, 0.669, 0.9997], ["Ga", 0.3386, 0.1715, 0.9999], ["Ga", 0.504, 0.5039, 0.0007], ["Ga", 0.6705, 0.8353, 0.0011], ["Ga", 0.5036, 0.0019, 0.9987], ["Ga", 0.6707, 0.3344, 0.9985], ["Ga", 0.8361, 0.6705, 0.0009], ["Ga", 0.8412, 0.172, 0.997], ["N", 0.175, 0.6693, 0.0145], ["N", 0.3374, 0.0033, 0.0133], ["N", 0.174, 0.169, 0.0148], ["N", 0.3345, 0.498, 0.0136], ["N", 0.5047, 0.8386, 0.0142], ["N", 0.5053, 0.3371, 0.0133], ["N", 0.6702, 0.6681, 0.0149], ["N", 0.8383, 0.0045, 0.0129], ["N", 0.6716, 0.1679, 0.0125], ["N", 0.839, 0.5017, 0.0133], ["N", 0.0062, 0.8368, 0.0139], ["N", 0.0027, 0.3329, 0.0139], ["Ga", 0.1681, 0.6668, 0.0562], ["Ga", 0.3345, 0.0008, 0.0555], ["Ga", 0.1693, 0.169, 0.0567], ["Ga", 0.3329, 0.4994, 0.0555], ["Ga", 0.4997, 0.8341, 0.0559], ["Ga", 0.5012, 0.3342, 0.0556], ["Ga", 0.6667, 0.6664, 0.0564], ["Ga", 0.8324, 0.0012, 0.0562], ["Ga", 0.6674, 0.1668, 0.0549], ["Ga", 0.8337, 0.4993, 0.0556], ["Ga", 0.0009, 0.8326, 0.0566], ["Ga", 0.0002, 0.3326, 0.0556], ["N", 0.0, 0.5, 0.0697], ["N", 0.1667, 0.8333, 0.0697], ["N", 0.0, 0.0, 0.0697], ["N", 0.1667, 0.3333, 0.0697], ["N", 0.3333, 0.6667, 0.0697], ["N", 0.3333, 0.1667, 0.0697], ["N", 0.5, 0.5, 0.0697], ["N", 0.6667, 0.8333, 0.0697], ["N", 0.5, 0.0, 0.0697], ["N", 0.6667, 0.3333, 0.0697], ["N", 0.8333, 0.6667, 0.0697], ["N", 0.8333, 0.1667, 0.0697], ["Ga", 0.0, 0.5, 0.1119], ["Ga", 0.1667, 0.8333, 0.1119], ["Ga", 0.0, 0.0, 0.1119], ["Ga", 0.1667, 0.3333, 0.1119], ["Ga", 0.3333, 0.6667, 0.1119], ["Ga", 0.3333, 0.1667, 0.1119], ["Ga", 0.5, 0.5, 0.1119], ["Ga", 0.6667, 0.8333, 0.1119], ["Ga", 0.5, 0.0, 0.1119], ["Ga", 0.6667, 0.3333, 0.1119], ["Ga", 0.8333, 0.6667, 0.1119], ["Ga", 0.8333, 0.1667, 0.1119], ["N", 0.1667, 0.6667, 0.1257], ["N", 0.3333, 1.0, 0.1257], ["N", 0.1667, 0.1667, 0.1257], ["N", 0.3333, 0.5, 0.1257], ["N", 0.5, 0.8333, 0.1257], ["N", 0.5, 0.3333, 0.1257], ["N", 0.6667, 0.6667, 0.1257], ["N", 0.8333, 1.0, 0.1257], ["N", 0.6667, 0.1667, 0.1257], ["N", 0.8333, 0.5, 0.1257], ["N", 0.0, 0.8333, 0.1257], ["N", 1.0, 0.3333, 0.1257], ["Ga", 0.1667, 0.6667, 0.1678], ["Ga", 0.3333, 1.0, 0.1678], ["Ga", 0.1667, 0.1667, 0.1678], ["Ga", 0.3333, 0.5, 0.1678], ["Ga", 0.5, 0.8333, 0.1678], ["Ga", 0.5, 0.3333, 0.1678], ["Ga", 0.6667, 0.6667, 0.1678], ["Ga", 0.8333, 1.0, 0.1678], ["Ga", 0.6667, 0.1667, 0.1678], ["Ga", 0.8333, 0.5, 0.1678], ["Ga", 0.0, 0.8333, 0.1678], ["Ga", 1.0, 0.3333, 0.1678], ["N", 0.0, 0.5, 0.1816], ["N", 0.1667, 0.8333, 0.1816], ["N", 0.0, 0.0, 0.1816], ["N", 0.1667, 0.3333, 0.1816], ["N", 0.3333, 0.6667, 0.1816], ["N", 0.3333, 0.1667, 0.1816], ["N", 0.5, 0.5, 0.1816], ["N", 0.6667, 0.8333, 0.1816], ["N", 0.5, 0.0, 0.1816], ["N", 0.6667, 0.3333, 0.1816], ["N", 0.8333, 0.6667, 0.1816], ["N", 0.8333, 0.1667, 0.1816], ["Ga", 0.0, 0.5, 0.2238], ["Ga", 0.1667, 0.8333, 0.2238], ["Ga", 0.0, 0.0, 0.2238], ["Ga", 0.1667, 0.3333, 0.2238], ["Ga", 0.3333, 0.6667, 0.2238], ["Ga", 0.3333, 0.1667, 0.2238], ["Ga", 0.5, 0.5, 0.2238], ["Ga", 0.6667, 0.8333, 0.2238], ["Ga", 0.5, 0.0, 0.2238], ["Ga", 0.6667, 0.3333, 0.2238], ["Ga", 0.8333, 0.6667, 0.2238], ["Ga", 0.8333, 0.1667, 0.2238], ["N", 0.1667, 0.6667, 0.2375], ["N", 0.3333, 1.0, 0.2375], ["N", 0.1667, 0.1667, 0.2375], ["N", 0.3333, 0.5, 0.2375], ["N", 0.5, 0.8333, 0.2375], ["N", 0.5, 0.3333, 0.2375], ["N", 0.6667, 0.6667, 0.2375], ["N", 0.8333, 1.0, 0.2375], ["N", 0.6667, 0.1667, 0.2375], ["N", 0.8333, 0.5, 0.2375], ["N", 0.0, 0.8333, 0.2375], ["N", 1.0, 0.3333, 0.2375], ["H", 0.3333, 1.0, 0.2595], ["H", 0.1667, 0.1667, 0.2595], ["H", 0.3333, 0.5, 0.2595], ["H", 0.5, 0.8333, 0.2595], ["H", 0.6667, 0.6667, 0.2595], ["H", 0.6667, 0.1667, 0.2595], ["H", 0.8333, 0.5, 0.2595], ["H", 0.0, 0.8333, 0.2595], ["H", 1.0, 0.3333, 0.2595], ["Zr", 0.427, 0.5083, 0.727], ["Zr", 0.944, 0.7019, 0.8211], ["Si", 0.0285, 0.2999, 0.836], ["O", 0.3497, 0.1802, 0.9594], ["O", 0.1935, 0.8279, 0.961], ["Si", 0.9258, 0.45, 0.6755], ["Zr", 0.6146, 0.4816, 0.8376], ["O", 0.7989, 0.5966, 0.8591], ["Si", 0.6973, 0.7007, 0.6648], ["N", 0.1689, 0.2335, 0.8973], ["O", 0.4992, 0.4835, 0.6391], ["O", 0.6378, 0.4599, 0.7464], ["O", 0.021, 0.5999, 0.853], ["N", 0.3149, 0.6227, 0.7925], ["Zr", 0.1394, 0.7933, 0.8803], ["O", 0.0344, 0.5205, 0.9612], ["O", 0.83, 0.7071, 0.7535], ["N", 0.627, 0.7868, 0.647], ["O", 0.0018, 0.7548, 0.7111], ["O", 0.0593, 0.8597, 0.7889], ["O", 0.5117, 0.5252, 0.9592], ["Zr", 0.1388, 0.4991, 0.7696], ["O", 0.1967, 0.3975, 0.7424], ["O", 0.4982, 0.8305, 0.7574], ["O", 0.1863, 0.3623, 0.642], ["O", 0.1913, 0.4903, 0.9105], ["O", 0.3284, 0.1967, 0.6443], ["O", 0.016, 0.6281, 0.9079], ["O", 0.8465, 0.8588, 0.8179], ["O", 0.011, 0.1656, 0.7005], ["O", 0.1256, 0.6402, 0.7451], ["Zr", 0.1564, 0.1902, 0.6653], ["Zr", 0.3713, 0.5345, 0.6612], ["O", 0.1461, 0.819, 0.6483], ["Zr", 0.2695, 0.7303, 0.6836], ["O", 0.6506, 0.331, 0.859], ["Zr", 0.0427, 0.0317, 0.8811], ["Zr", 0.1513, 0.1828, 0.7344], ["O", 0.3386, 0.113, 0.8497], ["Zr", 0.1159, 0.8106, 0.7476], ["O", 0.0094, 0.0882, 0.7646], ["Zr", 0.5125, 0.1366, 0.8728], ["O", 0.8271, 0.1681, 0.9569], ["O", 0.3508, 0.6087, 0.7011], ["O", 0.7399, 0.9721, 0.8507], ["Si", 0.6849, 0.5916, 0.77], ["N", 0.3047, 0.8929, 0.7148], ["Si", 0.3561, 0.23, 0.8271], ["N", 0.482, 0.1745, 0.9123], ["N", 0.2505, 0.0551, 0.7472], ["O", 0.5647, 1.0, 0.6394], ["Si", 0.4852, 0.7178, 0.7817], ["O", 0.6283, 0.6857, 0.8524], ["O", 0.8578, 0.3493, 0.9143], ["Si", 0.3042, 0.0461, 0.7119], ["Si", 0.5215, 0.68, 0.9486], ["Si", 0.7944, 0.1079, 0.8728], ["N", 0.5442, 0.618, 0.7649], ["Zr", 0.4392, 0.2188, 0.7663], ["O", 0.5052, 0.2935, 0.8086], ["Zr", 0.2091, 0.6542, 0.9358], ["O", 0.0785, 0.572, 0.6852], ["O", 0.3855, 0.3751, 0.8426], ["N", 0.8862, 0.2714, 0.856], ["O", 0.8068, 0.4836, 0.6882], ["O", 0.586, 0.8072, 0.8085], ["Si", 0.8539, 0.1488, 0.6972], ["Zr", 0.78, 0.6105, 0.7142], ["Zr", 0.8568, 0.442, 0.8765], ["O", 0.3171, 0.3507, 0.6892], ["O", 0.2981, 0.8322, 0.91], ["Zr", 0.0328, 0.2824, 0.9266], ["O", 0.7265, 0.5097, 0.9109], ["Zr", 0.863, 0.5254, 0.9427], ["N", 0.3701, 0.6715, 0.9592], ["O", 0.0372, 0.3593, 0.8032], ["O", 0.365, 0.3181, 0.7427], ["Zr", 0.3148, 0.0018, 0.9363], ["O", 0.1722, 0.4402, 0.8498], ["N", 0.6734, 0.3442, 0.9572], ["O", 0.2854, 0.7972, 0.8519], ["O", 0.5386, 0.1251, 0.7556], ["O", 0.8118, 0.685, 0.6438], ["N", 0.6523, 0.0903, 0.8901], ["O", 0.9241, 0.433, 0.641], ["O", 0.8544, 0.6754, 0.962], ["Zr", 0.509, 0.332, 0.6695], ["O", 0.4993, 0.0209, 0.9582], ["Zr", 0.296, 0.4165, 0.8836], ["O", 0.6581, 0.8097, 0.9627], ["Zr", 0.5376, 0.9776, 0.7303], ["O", 0.8163, 0.7945, 0.6895], ["N", 0.3202, 0.6744, 0.6453], ["Zr", 0.7048, 0.6732, 0.8946], ["O", 0.0418, 0.1537, 0.837], ["O", 0.5531, 0.6944, 0.9143], ["N", 0.735, 0.5721, 0.8033], ["O", 0.8878, 0.3045, 0.6907], ["O", 0.4842, 0.4435, 0.8967], ["Si", 0.7006, 0.8319, 0.8327], ["Zr", 0.6708, 0.1658, 0.9336], ["O", 0.7831, 0.0501, 0.6688], ["Zr", 0.5115, 0.3545, 0.9336], ["N", 0.1658, 0.046, 0.6945], ["Zr", 0.0357, 0.0216, 0.8013], ["O", 0.7462, 0.0804, 0.7233], ["O", 0.901, 0.0962, 0.8959], ["O", 0.5206, 0.8847, 0.6898], ["O", 0.8777, 0.8452, 0.8954], ["N", 0.1268, 0.2816, 0.9599], ["O", 0.0651, 0.6308, 0.8006], ["O", 0.6221, 0.3082, 0.6421], ["N", 0.5885, 0.5636, 0.6898], ["O", 0.1656, 0.969, 0.9037], ["Si", 0.6207, 0.9291, 0.6618], ["O", 0.4527, 0.1771, 0.7], ["Zr", 0.0225, 0.8616, 0.673], ["Zr", 0.2019, 0.6263, 0.8294], ["O", 0.2502, 0.1683, 0.8001], ["O", 0.017, 0.0075, 0.6439], ["O", 0.0555, 0.8763, 0.8501]]}, "structure_after_r2scan": {"lattice_angstrom": [[9.567, 5.524, 0.0], [-9.567, 5.524, 0.0], [0.0, 0.0, 46.429]], "sites_fractional": [["Ga", 0.9919, 0.4963, 0.6058], ["Ga", 0.1625, 0.829, 0.6075], ["Ga", 0.9981, 0.9982, 0.6038], ["Ga", 0.1683, 0.3385, 0.6023], ["Ga", 0.328, 0.6696, 0.6058], ["Ga", 0.3336, 0.1682, 0.6049], ["Ga", 0.4977, 0.4946, 0.5997], ["Ga", 0.6539, 0.8212, 0.6055], ["Ga", 0.5009, 0.9969, 0.604], ["Ga", 0.6639, 0.3325, 0.6045], ["Ga", 0.827, 0.6655, 0.6041], ["Ga", 0.8301, 0.1653, 0.5992], ["N", 0.1581, 0.6631, 0.5915], ["N", 0.3308, 0.9973, 0.5927], ["N", 0.1646, 0.1668, 0.5905], ["N", 0.3326, 0.5043, 0.5894], ["N", 0.4956, 0.8297, 0.5895], ["N", 0.4971, 0.3274, 0.5885], ["N", 0.664, 0.6655, 0.589], ["N", 0.8269, 0.9946, 0.592], ["N", 0.6656, 0.1672, 0.5899], ["N", 0.8285, 0.5003, 0.5907], ["N", 0.9983, 0.8318, 0.5912], ["N", 0.9976, 0.3323, 0.5903], ["Ga", 0.1657, 0.6666, 0.5494], ["Ga", 0.3324, 0.9992, 0.5496], ["Ga", 0.1671, 0.1669, 0.5485], ["Ga", 0.3334, 0.5019, 0.5479], ["Ga", 0.4992, 0.8322, 0.5484], ["Ga", 0.4996, 0.3319, 0.5476], ["Ga", 0.6672, 0.6674, 0.5477], ["Ga", 0.8322, 0.9978, 0.5485], ["Ga", 0.6652, 0.167, 0.5478], ["Ga", 0.8326, 0.5003, 0.5488], ["Ga", 0.0004, 0.8326, 0.549], ["Ga", 0.0007, 0.3347, 0.5479], ["N", 0.0, 0.5, 0.5346], ["N", 0.1667, 0.8333, 0.5346], ["N", 0.0, 0.0, 0.5346], ["N", 0.1667, 0.3333, 0.5346], ["N", 0.3333, 0.6667, 0.5346], ["N", 0.3333, 0.1667, 0.5346], ["N", 0.5, 0.5, 0.5346], ["N", 0.6667, 0.8333, 0.5346], ["N", 0.5, 0.0, 0.5346], ["N", 0.6667, 0.3333, 0.5346], ["N", 0.8333, 0.6667, 0.5346], ["N", 0.8333, 0.1667, 0.5346], ["Ga", 0.0, 0.5, 0.4924], ["Ga", 0.1667, 0.8333, 0.4924], ["Ga", 0.0, 0.0, 0.4924], ["Ga", 0.1667, 0.3333, 0.4924], ["Ga", 0.3333, 0.6667, 0.4924], ["Ga", 0.3333, 0.1667, 0.4924], ["Ga", 0.5, 0.5, 0.4924], ["Ga", 0.6667, 0.8333, 0.4924], ["Ga", 0.5, 0.0, 0.4924], ["Ga", 0.6667, 0.3333, 0.4924], ["Ga", 0.8333, 0.6667, 0.4924], ["Ga", 0.8333, 0.1667, 0.4924], ["N", 0.1667, 0.6667, 0.4786], ["N", 0.3333, 1.0, 0.4786], ["N", 0.1667, 0.1667, 0.4786], ["N", 0.3333, 0.5, 0.4786], ["N", 0.5, 0.8333, 0.4786], ["N", 0.5, 0.3333, 0.4786], ["N", 0.6667, 0.6667, 0.4786], ["N", 0.8333, 1.0, 0.4786], ["N", 0.6667, 0.1667, 0.4786], ["N", 0.8333, 0.5, 0.4786], ["N", 0.0, 0.8333, 0.4786], ["N", 1.0, 0.3333, 0.4786], ["Ga", 0.1667, 0.6667, 0.4365], ["Ga", 0.3333, 1.0, 0.4365], ["Ga", 0.1667, 0.1667, 0.4365], ["Ga", 0.3333, 0.5, 0.4365], ["Ga", 0.5, 0.8333, 0.4365], ["Ga", 0.5, 0.3333, 0.4365], ["Ga", 0.6667, 0.6667, 0.4365], ["Ga", 0.8333, 1.0, 0.4365], ["Ga", 0.6667, 0.1667, 0.4365], ["Ga", 0.8333, 0.5, 0.4365], ["Ga", 0.0, 0.8333, 0.4365], ["Ga", 1.0, 0.3333, 0.4365], ["N", 0.0, 0.5, 0.4227], ["N", 0.1667, 0.8333, 0.4227], ["N", 0.0, 0.0, 0.4227], ["N", 0.1667, 0.3333, 0.4227], ["N", 0.3333, 0.6667, 0.4227], ["N", 0.3333, 0.1667, 0.4227], ["N", 0.5, 0.5, 0.4227], ["N", 0.6667, 0.8333, 0.4227], ["N", 0.5, 0.0, 0.4227], ["N", 0.6667, 0.3333, 0.4227], ["N", 0.8333, 0.6667, 0.4227], ["N", 0.8333, 0.1667, 0.4227], ["Ga", 0.0, 0.5, 0.3806], ["Ga", 0.1667, 0.8333, 0.3806], ["Ga", 0.0, 0.0, 0.3806], ["Ga", 0.1667, 0.3333, 0.3806], ["Ga", 0.3333, 0.6667, 0.3806], ["Ga", 0.3333, 0.1667, 0.3806], ["Ga", 0.5, 0.5, 0.3806], ["Ga", 0.6667, 0.8333, 0.3806], ["Ga", 0.5, 0.0, 0.3806], ["Ga", 0.6667, 0.3333, 0.3806], ["Ga", 0.8333, 0.6667, 0.3806], ["Ga", 0.8333, 0.1667, 0.3806], ["N", 0.1667, 0.6667, 0.3668], ["N", 0.3333, 1.0, 0.3668], ["N", 0.1667, 0.1667, 0.3668], ["N", 0.3333, 0.5, 0.3668], ["N", 0.5, 0.8333, 0.3668], ["N", 0.5, 0.3333, 0.3668], ["N", 0.6667, 0.6667, 0.3668], ["N", 0.8333, 1.0, 0.3668], ["N", 0.6667, 0.1667, 0.3668], ["N", 0.8333, 0.5, 0.3668], ["N", 0.0, 0.8333, 0.3668], ["N", 1.0, 0.3333, 0.3668], ["H", 0.3333, 1.0, 0.3448], ["H", 0.1667, 0.1667, 0.3448], ["H", 0.3333, 0.5, 0.3448], ["H", 0.5, 0.8333, 0.3448], ["H", 0.6667, 0.6667, 0.3448], ["H", 0.6667, 0.1667, 0.3448], ["H", 0.8333, 0.5, 0.3448], ["H", 0.0, 0.8333, 0.3448], ["H", 1.0, 0.3333, 0.3448], ["Ga", 0.0083, 0.5009, 0.0019], ["Ga", 0.1709, 0.831, 0.0006], ["Ga", 0.0065, 0.0069, 0.0048], ["Ga", 0.1654, 0.328, 0.9976], ["Ga", 0.3406, 0.6669, 0.9995], ["Ga", 0.3372, 0.1687, 1.0], ["Ga", 0.5025, 0.502, 0.0008], ["Ga", 0.6689, 0.833, 0.0012], ["Ga", 0.5019, 0.9997, 0.9987], ["Ga", 0.6696, 0.3326, 0.9985], ["Ga", 0.8351, 0.6689, 0.0007], ["Ga", 0.8392, 0.1697, 0.9975], ["N", 0.174, 0.6677, 0.0145], ["N", 0.3364, 0.0013, 0.0135], ["N", 0.1739, 0.1677, 0.0151], ["N", 0.3325, 0.4956, 0.0135], ["N", 0.5034, 0.8365, 0.0142], ["N", 0.5041, 0.3355, 0.0133], ["N", 0.6693, 0.6663, 0.015], ["N", 0.8369, 0.0024, 0.0131], ["N", 0.6699, 0.1661, 0.0128], ["N", 0.8379, 0.5005, 0.0136], ["N", 0.005, 0.8369, 0.0135], ["N", 0.001, 0.3318, 0.0141], ["Ga", 0.1681, 0.6667, 0.0562], ["Ga", 0.3344, 0.0007, 0.0555], ["Ga", 0.169, 0.1685, 0.0566], ["Ga", 0.3325, 0.499, 0.0554], ["Ga", 0.4996, 0.8341, 0.0558], ["Ga", 0.501, 0.334, 0.0555], ["Ga", 0.6666, 0.6662, 0.0564], ["Ga", 0.8328, 0.001, 0.056], ["Ga", 0.6671, 0.1666, 0.0549], ["Ga", 0.8334, 0.4992, 0.0556], ["Ga", 0.0008, 0.8331, 0.0562], ["Ga", 0.9999, 0.3326, 0.0556], ["N", 0.0, 0.5, 0.0697], ["N", 0.1667, 0.8333, 0.0697], ["N", 0.0, 0.0, 0.0697], ["N", 0.1667, 0.3333, 0.0697], ["N", 0.3333, 0.6667, 0.0697], ["N", 0.3333, 0.1667, 0.0697], ["N", 0.5, 0.5, 0.0697], ["N", 0.6667, 0.8333, 0.0697], ["N", 0.5, 0.0, 0.0697], ["N", 0.6667, 0.3333, 0.0697], ["N", 0.8333, 0.6667, 0.0697], ["N", 0.8333, 0.1667, 0.0697], ["Ga", 0.0, 0.5, 0.1119], ["Ga", 0.1667, 0.8333, 0.1119], ["Ga", 0.0, 0.0, 0.1119], ["Ga", 0.1667, 0.3333, 0.1119], ["Ga", 0.3333, 0.6667, 0.1119], ["Ga", 0.3333, 0.1667, 0.1119], ["Ga", 0.5, 0.5, 0.1119], ["Ga", 0.6667, 0.8333, 0.1119], ["Ga", 0.5, 0.0, 0.1119], ["Ga", 0.6667, 0.3333, 0.1119], ["Ga", 0.8333, 0.6667, 0.1119], ["Ga", 0.8333, 0.1667, 0.1119], ["N", 0.1667, 0.6667, 0.1257], ["N", 0.3333, 1.0, 0.1257], ["N", 0.1667, 0.1667, 0.1257], ["N", 0.3333, 0.5, 0.1257], ["N", 0.5, 0.8333, 0.1257], ["N", 0.5, 0.3333, 0.1257], ["N", 0.6667, 0.6667, 0.1257], ["N", 0.8333, 1.0, 0.1257], ["N", 0.6667, 0.1667, 0.1257], ["N", 0.8333, 0.5, 0.1257], ["N", 0.0, 0.8333, 0.1257], ["N", 1.0, 0.3333, 0.1257], ["Ga", 0.1667, 0.6667, 0.1678], ["Ga", 0.3333, 1.0, 0.1678], ["Ga", 0.1667, 0.1667, 0.1678], ["Ga", 0.3333, 0.5, 0.1678], ["Ga", 0.5, 0.8333, 0.1678], ["Ga", 0.5, 0.3333, 0.1678], ["Ga", 0.6667, 0.6667, 0.1678], ["Ga", 0.8333, 1.0, 0.1678], ["Ga", 0.6667, 0.1667, 0.1678], ["Ga", 0.8333, 0.5, 0.1678], ["Ga", 0.0, 0.8333, 0.1678], ["Ga", 1.0, 0.3333, 0.1678], ["N", 0.0, 0.5, 0.1816], ["N", 0.1667, 0.8333, 0.1816], ["N", 0.0, 0.0, 0.1816], ["N", 0.1667, 0.3333, 0.1816], ["N", 0.3333, 0.6667, 0.1816], ["N", 0.3333, 0.1667, 0.1816], ["N", 0.5, 0.5, 0.1816], ["N", 0.6667, 0.8333, 0.1816], ["N", 0.5, 0.0, 0.1816], ["N", 0.6667, 0.3333, 0.1816], ["N", 0.8333, 0.6667, 0.1816], ["N", 0.8333, 0.1667, 0.1816], ["Ga", 0.0, 0.5, 0.2238], ["Ga", 0.1667, 0.8333, 0.2238], ["Ga", 0.0, 0.0, 0.2238], ["Ga", 0.1667, 0.3333, 0.2238], ["Ga", 0.3333, 0.6667, 0.2238], ["Ga", 0.3333, 0.1667, 0.2238], ["Ga", 0.5, 0.5, 0.2238], ["Ga", 0.6667, 0.8333, 0.2238], ["Ga", 0.5, 0.0, 0.2238], ["Ga", 0.6667, 0.3333, 0.2238], ["Ga", 0.8333, 0.6667, 0.2238], ["Ga", 0.8333, 0.1667, 0.2238], ["N", 0.1667, 0.6667, 0.2375], ["N", 0.3333, 1.0, 0.2375], ["N", 0.1667, 0.1667, 0.2375], ["N", 0.3333, 0.5, 0.2375], ["N", 0.5, 0.8333, 0.2375], ["N", 0.5, 0.3333, 0.2375], ["N", 0.6667, 0.6667, 0.2375], ["N", 0.8333, 1.0, 0.2375], ["N", 0.6667, 0.1667, 0.2375], ["N", 0.8333, 0.5, 0.2375], ["N", 0.0, 0.8333, 0.2375], ["N", 1.0, 0.3333, 0.2375], ["H", 0.3333, 1.0, 0.2595], ["H", 0.1667, 0.1667, 0.2595], ["H", 0.3333, 0.5, 0.2595], ["H", 0.5, 0.8333, 0.2595], ["H", 0.6667, 0.6667, 0.2595], ["H", 0.6667, 0.1667, 0.2595], ["H", 0.8333, 0.5, 0.2595], ["H", 0.0, 0.8333, 0.2595], ["H", 1.0, 0.3333, 0.2595], ["Zr", 0.4231, 0.4997, 0.7276], ["Zr", 0.9342, 0.6862, 0.8204], ["Si", 0.0211, 0.2849, 0.836], ["O", 0.3457, 0.1736, 0.9596], ["O", 0.1916, 0.8234, 0.9613], ["Si", 0.924, 0.4514, 0.676], ["Zr", 0.6066, 0.4673, 0.836], ["O", 0.7895, 0.5814, 0.8578], ["Si", 0.6959, 0.7034, 0.6644], ["N", 0.1599, 0.2187, 0.8977], ["O", 0.499, 0.4819, 0.6388], ["O", 0.625, 0.4641, 0.744], ["O", 0.0124, 0.5878, 0.8536], ["N", 0.3046, 0.6116, 0.7932], ["Zr", 0.1328, 0.7832, 0.8798], ["O", 0.031, 0.5165, 0.9615], ["O", 0.8185, 0.7086, 0.7531], ["N", 0.6256, 0.7892, 0.6465], ["O", 0.9975, 0.7556, 0.7112], ["O", 0.0522, 0.8453, 0.7886], ["O", 0.5095, 0.5203, 0.9596], ["Zr", 0.1284, 0.4921, 0.7697], ["O", 0.189, 0.393, 0.7422], ["O", 0.4877, 0.8272, 0.7587], ["O", 0.1868, 0.3605, 0.642], ["O", 0.1854, 0.4767, 0.9117], ["O", 0.3297, 0.1962, 0.6443], ["O", 0.0147, 0.6217, 0.9082], ["O", 0.8348, 0.8452, 0.8167], ["O", 0.0051, 0.1625, 0.6995], ["O", 0.1344, 0.6463, 0.746], ["Zr", 0.1573, 0.1889, 0.6653], ["Zr", 0.3718, 0.5324, 0.6615], ["O", 0.141, 0.8178, 0.6475], ["Zr", 0.2698, 0.725, 0.6849], ["O", 0.6434, 0.3176, 0.8587], ["Zr", 0.03, 0.0158, 0.8812], ["Zr", 0.1418, 0.1777, 0.7344], ["O", 0.3323, 0.0951, 0.8499], ["Zr", 0.1152, 0.8112, 0.7469], ["O", 0.005, 0.0832, 0.7652], ["Zr", 0.5063, 0.124, 0.8732], ["O", 0.8197, 0.1616, 0.9577], ["O", 0.3476, 0.6018, 0.7016], ["O", 0.7372, 0.9556, 0.8525], ["Si", 0.6759, 0.5903, 0.7694], ["N", 0.3054, 0.8939, 0.7139], ["Si", 0.3482, 0.2128, 0.8277], ["N", 0.4776, 0.1669, 0.9126], ["N", 0.2433, 0.049, 0.7463], ["O", 0.5415, 0.9898, 0.6413], ["Si", 0.4746, 0.7123, 0.7825], ["O", 0.6188, 0.6712, 0.8514], ["O", 0.8557, 0.3416, 0.9144], ["Si", 0.3019, 0.0451, 0.7111], ["Si", 0.519, 0.6745, 0.9485], ["Si", 0.7875, 0.0943, 0.8735], ["N", 0.533, 0.6127, 0.7659], ["Zr", 0.4267, 0.2069, 0.7667], ["O", 0.4973, 0.2789, 0.809], ["Zr", 0.2054, 0.6466, 0.9355], ["O", 0.0751, 0.5733, 0.6865], ["O", 0.3778, 0.3576, 0.8435], ["N", 0.8796, 0.2561, 0.8563], ["O", 0.8053, 0.4862, 0.6884], ["O", 0.5746, 0.8022, 0.8096], ["Si", 0.8493, 0.1482, 0.6964], ["Zr", 0.7762, 0.6148, 0.7137], ["Zr", 0.8476, 0.426, 0.8759], ["O", 0.3183, 0.3488, 0.6894], ["O", 0.293, 0.8254, 0.91], ["Zr", 0.025, 0.2685, 0.9271], ["O", 0.7217, 0.4989, 0.9101], ["Zr", 0.8603, 0.5201, 0.9418], ["N", 0.3662, 0.6648, 0.9592], ["O", 0.0335, 0.3469, 0.8036], ["O", 0.3528, 0.3113, 0.7447], ["Zr", 0.3072, 0.9937, 0.9358], ["O", 0.1636, 0.4244, 0.8505], ["N", 0.6717, 0.3387, 0.9574], ["O", 0.2757, 0.7802, 0.8521], ["O", 0.5327, 0.1204, 0.7556], ["O", 0.8113, 0.6886, 0.6435], ["N", 0.6468, 0.0796, 0.8907], ["O", 0.9256, 0.4341, 0.6416], ["O", 0.8511, 0.6673, 0.962], ["Zr", 0.5108, 0.3334, 0.6695], ["O", 0.4952, 0.0151, 0.9586], ["Zr", 0.2869, 0.4014, 0.884], ["O", 0.654, 0.8047, 0.963], ["Zr", 0.5345, 0.9735, 0.7308], ["O", 0.8146, 0.7988, 0.6889], ["N", 0.3151, 0.6678, 0.646], ["Zr", 0.6933, 0.6582, 0.8934], ["O", 0.0347, 0.1387, 0.8372], ["O", 0.5509, 0.6894, 0.9144], ["N", 0.727, 0.559, 0.8017], ["O", 0.885, 0.3062, 0.6916], ["O", 0.4762, 0.4361, 0.8983], ["Si", 0.6916, 0.8196, 0.8326], ["Zr", 0.6654, 0.1566, 0.9339], ["O", 0.7747, 0.0555, 0.6675], ["Zr", 0.5076, 0.3458, 0.934], ["N", 0.1624, 0.0439, 0.694], ["Zr", 0.0262, 0.0071, 0.8012], ["O", 0.7435, 0.0791, 0.723], ["O", 0.8931, 0.0839, 0.8973], ["O", 0.5207, 0.8763, 0.6909], ["O", 0.8686, 0.8282, 0.8954], ["N", 0.1124, 0.2602, 0.9612], ["O", 0.0487, 0.6067, 0.801], ["O", 0.6247, 0.3075, 0.6424], ["N", 0.5866, 0.5662, 0.6889], ["O", 0.1574, 0.9585, 0.9037], ["Si", 0.6132, 0.9271, 0.6618], ["O", 0.4499, 0.1797, 0.7003], ["Zr", 0.0199, 0.8598, 0.6725], ["Zr", 0.1901, 0.6084, 0.8299], ["O", 0.2435, 0.1483, 0.8006], ["O", 0.016, 0.0092, 0.6437], ["O", 0.0447, 0.8627, 0.8497]]}, "definitions": "The barrier for holes is the channel's valence edge less the insulator's, and that for electrons is the insulator's conduction edge less the channel's. By our own rule, the glass's valence edge passes over one filled level for every 20 anions, which in oxides usually puts it 0.2 to 0.7 eV under the highest, and with nitrogen can put it further. Its conduction edge passes over up to as many empty levels that are spread over fewer than ten atoms.", "run_times": ["r²SCAN and HSE06 on the channel's crystal (4 atoms): 11 s on 16 vCPUs (Intel Xeon).", "melt, quench and vibrations of the glass with PET-MAD, 6 runs (104 atoms): 2,156 to 2,627 s each on 4 vCPUs (AMD EPYC).", "r²SCAN relaxation of the glass in the DFT code, 6 runs (104 atoms): 199 to 451 s each on 16 vCPUs (AMD EPYC, Intel Xeon).", "levels of the glass in the DFT code, once with HSE06 and twice with dielectric-dependent PBE0, 6 runs (104 atoms): 193 to 361 s each on 16 vCPUs (AMD EPYC, Intel Xeon).", "melt and quench of the insulator on the channel with PET-MAD, 10 runs (289 atoms): 654 to 1,839 s each on 16 vCPUs (AMD EPYC, Intel Xeon).", "r²SCAN relaxation of the stack in the DFT code, 10 runs (379 atoms): 376 to 595 s each on 16 vCPUs (AMD EPYC, Intel Xeon)."]}